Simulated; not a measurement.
{"formula": "Bi12TiO20", "space_group": "I23", "property": "the elastic constants, and the bulk, shear and Young's moduli", "method": {"name": "small strains, starting from the crystal as relaxed in PBE+D3", "program": "our DFT code", "run_in": "PBE+D3", "as_run": ["Our DFT code strained the relaxed crystal, in PBE+D3."], "in_general": "The cell is strained slightly along each independent direction, its atoms are relaxed, and the elastic constants are read from the stresses, in the ground state's own method and magnetic order. The moduli are Hill's means for a dense polycrystal at 0 K. They say how a perfect crystal gives at first, and nothing of when it yields or breaks. Our DFT code, VASP or ABINIT gives the forces and stresses, and our own scripts fit the constants to them. Outside our DFT code they also relax the atoms, and they correct VASP's stress for its cutoff."}, "notes": ["Our DFT code strained the relaxed crystal, in PBE+D3."], "values": {"bulk_modulus_in_GPa": 59, "shear_modulus_in_GPa": 33, "Young's_modulus_in_GPa": 83}, "structure": {"cell": {"a": 10.196}, "sites": [["Bi", "24f", 0.014, 0.176, 0.3192], ["Ti", "2a", 0, 0, 0], ["O", "8c", 0.193, 0.193, 0.193], ["O", "8c", 0.3962, 0.3962, 0.3962], ["O", "24f", 0.0122, 0.3674, 0.7528]], "relaxed_in": "PBE+D3", "starting_structure": "a calculated one from the Materials Project"}, "notes_on_the_results": {"notes": ["Elastic constants in GPa (atoms relaxed under strains of about 1%): C₁₁ = 122, C₁₂ = 27.0, C₄₄ = 25.3.", "A polycrystal, by Hill's mean: bulk modulus 58.8 GPa, shear modulus 32.7 GPa, Young's modulus 82.8 GPa, Poisson's ratio 0.27."]}, "run_times": {"this_calculation": ["Our DFT code, PBE+D3 relaxation in a fixed cell for the elastic constants, 3 runs (33 atoms, 32 k-points): from 8 s (2 steps) to 1.7 min (8 steps) on 16 vCPUs, summing to 2.9 min."]}}